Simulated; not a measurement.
{"step": "AlH(CH3)2* → AlH(CH3)* + CH3*", "covered_by": "N(CH3)2*, 5 in the cell, or 4.3 a nm²", "face": "Al₃Sc(111)", "about": "Part of a network of reactions for the thermal atomic layer deposition of Al3Sc on itself. The slab was cut from the crystal at rev-vdW-DF2's lattice (a = 4.094 Å), and is 7.3 Å thick, with its lowest 50% of atoms held and Al and Sc outermost. In rev-vdW-DF2 it had the lowest surface energy of 9 endings of 5 low-index faces that aren't polar, each in its smallest cell, at chemical potentials midway between those of the film's equilibria with its two neighbouring solids. In rev-vdW-DF2's tests of this slab with Cl, CO and an adatom, a finer k-mesh than the energies' moved an energy of adsorption by up to 0.03 eV (2.3%), a wider cell (where the site was the same) by 0.04 eV (2.8%), and more held layers by 0.11 eV (7.6%), where the percentages are of those energies' mean size.", "method": "Plane-wave PAW DFT in our DFT code. rev-vdW-DF2 made the structures and vibrations, from starts that learned potentials proposed, and r²SCAN+rVV10, optB88-vdW and RPBE are single points on those structures. optB88-vdW is close kin to rev-vdW-DF2, so their agreement shows little. RPBE has no dispersion, so it binds large fragments too weakly, to the slab and to each other. A star marks what is adsorbed. Energies are electronic, with no zero-point energy unless they say so. PET-MAD ran with D3 dispersion. The slab is Al48Sc16, with its lowest 32 atoms held, in a cell of 1.16 nm² by 25 Å, with a dipole correction. Its k-mesh is 2×2 shifted for structures and 3×3 shifted for energies, which are extrapolated from a Gaussian smearing of 0.2 eV. Each energy had a search for lower electronic states. rev-vdW-DF2's also tested for a magnet, and the other methods have spin only where it found one. In a bond or a structure the slab's atoms are marked (s) and the layer's (l), and z is from the slab's highest atom under the layer alone. Atoms count as bonded within 1.22 times the sum of their covalent radii plus 0.1 Å, and hollows of different stacking aren't told apart. Wavenumbers are with the slab held still, so by the reduced mass the stretch of a bond to one of its atoms is too low, by up to about half where that atom is much the lighter. The layer is held still too, so the stretch of a heavy atom's bond to one of its light atoms can be several times too low. The layer's copies are spectators, and whatever the equation names is added to them. Every structure has that same count, which stay whole on the slab but are arranged anew, and its energy is taken against the layer alone, as its own search arranged it, which needn't be the lowest way. What is added can squeeze the spectators into the rest of a small cell, which can cost more than on a wide face at this coverage. Only a metal atom that is added, bare or in a complex, may bond to spectators, and not if one of its ligands is their like. Any other bond to one counts as another species, and so as another step. Whether such a layer would form, or last at a process's temperature, isn't tested here. Each reactant and product is at its lowest found, in a cell of its own with the whole layer. But AlH(CH3)2* was sought by landing the free molecule, so a lower form may lie behind a barrier. A path may pass through such a form, and the values still count from the given one.", "the_layer_alone_in_rev-vdW-DF2": {"copies_by_their_bonds": {"N to 1 Al and 1 Sc": 4, "N to 1 Sc": 1}}, "search": "The learned potential PET-MAD began 18 scans and 40 guesses with the bonds half made, tried tops in 112 further arrangements of the spectators, and refined the lowest. Another search began from a low pose of AlH(CH3)2* that DFT had relaxed, and DFT also tried pulling that apart. DFT tried only the lowest few paths, and a lower one may exist. Moves between sites, of the spectators too, are taken to be faster than the step.", "known_errors": ["Against 15 barriers of small molecules on Ru, Rh, Ir and NiAl, derived from measurements (three are those of functionals that match molecular beams, one of them RPBE), the mean absolute error was 0.41 eV (46% of the mean size) in rev-vdW-DF2, 0.50 (55%) in r²SCAN+rVV10, 0.35 (39%) in optB88-vdW and 0.16 (18%) in RPBE. On average rev-vdW-DF2 put the 7 from the gas 0.56 eV (77%) too low, the 5 splittings on the surface 0.29 eV (31%) too low and the 3 recombinations 0.28 eV (22%) too high. In rev-vdW-DF2, 29 differences between them of over 0.2 eV (0.87 on average) were 58% off, and 86% had the right sign. So rev-vdW-DF2 missed our pass mark (0.2 eV and 25%, with differences under 50% off and 85% right in sign). RPBE met it. Trends between faces are barely tested. No measured case had a halogen, a precursor or a large ligand, or was on Mo or a silicide.", "In all 26 whole reactions that were checked against tabulated enthalpies (of metal halides, carbonyls and RuO₄), all four methods put the way from the gaseous precursor to the film too far uphill, by a mean 1.6 to 1.9 eV a molecule (47% to 57% of the mean size). Their spread doesn't show this error, and how it's shared among the steps is unknown.", "That check is of clean faces. Among spectators only two values were checked, water's binding among O on Ru and CO's barrier to burning among O on Rh (with 0.44 of a layer, against the measured 0.5), and the mean absolute error was 0.18 eV (20% of the mean size) in rev-vdW-DF2, 0.33 (37%) in r²SCAN+rVV10, 0.18 (21%) in optB88-vdW and 0.27 (30%) in RPBE. These are too few for a pass.", "A lower arrangement may exist. A fragment that is no step's reactant has seldom had such a start.", "Of 161 random states and tops on covered faces, a search twice as long from another seed found one lower by over 0.1 eV for 29 (18%), by 1.12 eV at most, and only a higher one for 25. It found one for 1 of the 2 that had none.", "In 14 random cases with no spin in the narrower cells, VASP's r²SCAN+rVV10 gave the saddles' heights over their two ends within 0.008 eV of this program's on average (1.0% of their mean size), and 0.04 eV at worst."], "outcome": "The top is a saddle that was converged on DFT's forces, with a negative curvature along its mode. DFT relaxations from its two sides gave the structures before and after it. Those could stop at 0.05 eV/Å, so either may be a shelf and no true minimum.", "top_above_the_reactants_eV": {"covered": {"rev-vdW-DF2": 1.39, "r²SCAN+rVV10": 1.4, "optB88-vdW": 1.53, "RPBE": 1.83, "range": "0.44 eV, 29% of their mean size (0.14 eV without RPBE)"}, "clean": {"rev-vdW-DF2": 0.45, "r²SCAN+rVV10": 0.53, "optB88-vdW": 0.42, "RPBE": 0.44}}, "top_above_the_free_molecule_eV": {"covered": {"rev-vdW-DF2": -0.16, "r²SCAN+rVV10": -0.26, "optB88-vdW": -0.16, "RPBE": 1.41, "range": "1.67 eV, 336% of their mean size (0.10 eV without RPBE)", "signs": "differ, but only by RPBE's"}, "clean": {"rev-vdW-DF2": -1.17, "r²SCAN+rVV10": -1.28, "optB88-vdW": -1.17, "RPBE": -0.45}}, "top_above_the_products_eV": {"covered": {"rev-vdW-DF2": 1.47, "r²SCAN+rVV10": 1.38, "optB88-vdW": 1.57, "RPBE": 2.0, "range": "0.62 eV, 39% of their mean size (0.19 eV without RPBE)"}}, "reaction_energy_eV": {"covered": {"rev-vdW-DF2": -0.07, "r²SCAN+rVV10": 0.02, "optB88-vdW": -0.04, "RPBE": -0.17, "range": "0.19 eV, of values near zero (0.09 eV without RPBE)", "signs": "too near zero to tell"}}, "rise_of_the_top_from_the_clean_face_eV": {"rev-vdW-DF2": 1.02, "r²SCAN+rVV10": 1.01, "optB88-vdW": 1.01, "RPBE": 1.86, "range": "0.85 eV, 69% of their mean size (0.01 eV without RPBE)", "signs": "agree"}, "entrance": "PET-MAD pressed the molecule through the layer onto the slab and lifted it off in several ways, and DFT relaxed only the highest point of the lowest one or two, with the height of its centre held and springs that keep its bonds from stretching far, which can raise it. A point whose layer then moved by over 0.8 Å is passed over, so the easiest way in may be lower. It lay 5.8 Å from the slab, and at -0.33 eV against the free molecule in rev-vdW-DF2. So no clear barrier over the gas was seen, but the potential may hide one further in. The layer moved by up to 0.3 Å in that relaxation, so a point further in may lie higher.", "rates": {"about": "By transition-state theory, at kT/h over the highest in free energy of the top and the two sides, with no tunnelling, diffusion or count of equivalent paths. Where two fragments meet, a constant is per site, and is to be multiplied by both coverages. The adsorbate's atoms vibrate harmonically on a rigid slab, with imaginary modes and those under 50 cm⁻¹ raised to that, which understates the entropy of what is loosely bound. They leave out the layer's own vibrations and the entropy of its arrangements.", "°C": [200, 300, 400], "forward": {"rev-vdW-DF2_zero_point_change_to_the_top_eV": -0.03, "rev-vdW-DF2_prefactor_over_the_top_at_300_°C_per_s": "3.0e+12", "log10_rate_constant_per_s": {"rev-vdW-DF2": [-2.1, 0.5, 2.3], "r²SCAN+rVV10": [-2.1, 0.4, 2.2], "optB88-vdW": [-3.5, -0.7, 1.3], "RPBE": [-6.7, -3.3, -1.0], "range": [4.6, 3.8, 3.3], "range_without_RPBE": [1.4, 1.2, 1.0]}}, "backward": {"rev-vdW-DF2_zero_point_change_to_the_top_eV": -0.04, "rev-vdW-DF2_prefactor_over_the_top_at_300_°C_per_s": "4.6e+12", "log10_rate_constant_per_s": {"rev-vdW-DF2": [-2.6, 0.1, 2.0], "r²SCAN+rVV10": [-1.7, 0.8, 2.6], "optB88-vdW": [-3.8, -0.9, 1.2], "RPBE": [-8.3, -4.6, -2.0], "range": [6.6, 5.4, 4.6], "range_without_RPBE": [2.1, 1.7, 1.4]}}, "from_the_gas": {"about": "Of an ideal gas that is trapped at every collision, and then either leaves or takes this step, on 15 sites a nm². It assumes a free way to where the path begins, which may be a ready hole in the layer, so the real chance may be orders of magnitude lower.", "collisions_per_site_and_s_at_10_Pa": [11000.0, 9600.0, 8900.0], "log10_chance_per_collision_if_the_way_in_is_free": {"rev-vdW-DF2": [-5.4, -5.5, -5.6], "r²SCAN+rVV10": [-4.3, -4.6, -4.8], "optB88-vdW": [-5.4, -5.5, -5.5], "RPBE": [-22.1, -19.3, -17.3], "range": [17.8, 14.7, 12.5], "range_without_RPBE": [1.1, 0.9, 0.8]}}}, "in_rev-vdW-DF2": {"apart": {"AlH(CH3)2*": "H to 1 Sc; Al to a spectator's N", "AlH(CH3)*": "Al to 2 Al and 1 Sc; H to 1 Sc; Al to a spectator's N (×2)", "CH3*": "C to 1 Al and 1 Sc; H to 1 Sc"}, "along_the_path": {"before": {"eV_against_the_top_on_the_structures_mesh": -0.25, "parting_Al1–C6_Å": 2.02, "bonded": "Al to 2 Al and 1 Sc; H to 1 Sc"}, "top": {"eV_against_the_top_on_the_structures_mesh": 0.0, "parting_Al1–C6_Å": 2.32, "bonded": "Al to 2 Al and 1 Sc; C to 1 Al; H to 1 Sc"}, "after": {"eV_against_the_top_on_the_structures_mesh": -0.3, "parting_Al1–C6_Å": 3.1, "bonded": "Al to 2 Al and 1 Sc; C to 1 Al and 1 Sc; H to 1 Sc (×2)"}}, "at_the_top": {"bonds_to_the_slab_Å": {"Al1–Al(s)": [2.61, 2.92], "Al1–Sc(s)": [2.73], "C6–Al(s)": [2.23], "H10–Sc(s)": [1.97]}, "own_bonds_Å": {"Al1–C2": 1.99, "Al1–C6": 2.32, "Al1–H10": 1.7}, "bader_charge_e": -0.8, "bader_charges_e": {"Al1": 1.49, "C2": -0.68, "C6": -0.8}, "work_function_eV": {"the_layer_alone": 3.33, "with_it": 3.36}, "wavenumbers_cm-1": "156i 93 138 154 192 212 236 274 334 364 372 523 588 601 635 685 1161 1182 1215 1356 1365 1403 1408 1416 2795 2909 2940 2988 3020 3038", "to_the_nearest_spectators_Å": ["H8–H(l) 1.89", "H5–H(l) 2.12", "Al1–H(l) 2.51"], "structure_Å": "Al1 0.00 0.00 1.81; C2 -0.16 0.14 3.79; H3 -0.89 -0.56 4.23; H4 0.83 -0.11 4.22; H5 -0.41 1.15 4.15; C6 -0.70 -2.21 1.88; H7 -1.72 -2.03 2.23; H8 -0.04 -2.20 2.76; H9 -0.63 -3.28 1.59; H10 1.48 0.76 1.45; Sc(s) 1.16 0.89 -0.49; Al(s) -1.65 0.90 -0.43; Al(s) -0.33 -1.60 -0.23; H(l) 1.69 -2.85 3.16; H(l) -0.71 2.85 2.93; H(l) -2.36 0.02 2.66"}}, "notes": ["AlH(CH3)2* is bound differently on the clean face (Al to 2 Al and 1 Sc; C to 1 Sc; H to 1 Al and 1 Sc), so the two faces' values are of unlike states."], "doubts": ["Some of these results are doubtful; see the notes after them."], "notes_on_the_results": {"doubts": ["In rev-vdW-DF2 1 of 6 starts of AlH(CH3)2* on the clean face didn't stay as they were. The lowest of those became Al(CH3)2* + H*, 0.02 eV below the given state, which may be short-lived.", "The top, with the layer, moves an atom of the slab by about 0.85 Å, so it doesn't simply lie on the face as that was cut."]}, "run_times": ["a search for a fragment's layers with the learned potential PET-MAD (172 atoms): 4,775 s on 16 vCPUs (AMD EPYC).", "anneals by molecular dynamics, and relaxations with a learned potential, and not DFT (109 atoms): 135 s on one shared H100.", "relaxations with a learned potential, and not DFT (109 atoms): 2 s on one shared H100.", "rev-vdW-DF2 relaxation of a slab in our DFT code, 5 runs (109 atoms): 100 to 171 s each on 16 vCPUs (AMD EPYC, Intel Xeon).", "rev-vdW-DF2 single point on a slab in our DFT code, with a search for lower electronic states, 3 runs (109 to 119 atoms): 21 to 265 s each on 16 vCPUs (AMD EPYC).", "a search for a fragment's poses with the learned potential PET-MAD (74 atoms): 1,032 s on 16 vCPUs (AMD EPYC).", "a search for a step's saddles with the learned potential PET-MAD, 3 runs (74 to 119 atoms): 1,682 to 2,616 s each on 16 vCPUs (AMD EPYC, Intel Xeon).", "a search for a fragment's poses among spectators with the learned potential PET-MAD (119 atoms): 941 s on 16 vCPUs (AMD EPYC).", "rev-vdW-DF2 search for a saddle and its ends in our DFT code, with the learned potential PET-MAD choosing the steps, 3 runs (119 atoms): 509 to 1,667 s each on 16 vCPUs (AMD EPYC, Intel Xeon).", "r²SCAN+rVV10 single point on a slab in our DFT code, with a search for lower electronic states, 2 runs (109 to 119 atoms): 85 to 140 s each on 16 vCPUs (AMD EPYC).", "optB88-vdW single point on a slab in our DFT code, with a search for lower electronic states, 2 runs (109 to 119 atoms): 45 to 98 s each on 16 vCPUs (AMD EPYC, Intel Xeon).", "RPBE single point on a slab in our DFT code, with a search for lower electronic states, 2 runs (109 to 119 atoms): 26 to 31 s each on 16 vCPUs (AMD EPYC).", "rev-vdW-DF2 force constants of an adsorbate by finite differences in our DFT code, 2 runs (119 atoms): 467 to 859 s each on 16 vCPUs (AMD EPYC, Intel Xeon)."]}